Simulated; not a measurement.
{"formula": "P3Te2O12", "space_group": "R-3", "property": "band gap", "method": {"name": "HSE06, without phonons or spin–orbit coupling, but for the values that name the coupling", "program": "dft", "known_error": "We have no test on such magnets, and in our tests on 44 magnetic insulators of 3d metals HSE06 missed the measured gap by 0.7 eV on average."}, "notes": ["Whether the gap is direct is judged in the zone of the magnetic cell, which is twice as large as the crystal's primitive cell and folds its bands.", "That is with the moments along c, and is only an estimate, since a magnet's band edges may be other states in the two methods.", "The remaining notes are on the crystal's structure and ground state.", "r²SCAN can choose the wrong magnetic order, or give one to a crystal that really has none."], "caution": "The crystal's structure or ground state is in some doubt; see the notes after the results.", "structure": {"cell": {"a": 8.611, "c": 21.924}, "sites": [["P", "18f", 0.0021, 0.3023, 0.2536], ["Te", "6c", 0, 0, 0.1579], ["Te", "6c", 0, 0, 0.3623], ["O", "18f", 0.0185, 0.7596, 0.6814], ["O", "18f", 0.0341, 0.1945, 0.5799], ["O", "18f", 0.0772, 0.2285, 0.8938], ["O", "18f", 0.0856, 0.2134, 0.2126]], "relaxed_in": "r²SCAN", "starting_structure": "a calculated one from the Alexandria database"}, "values": {"band_gap_eV": 1.32, "gap_type": "direct", "least_direct_gap_eV": 1.32, "band_gap_with_spin_orbit_eV": 1.32, "sizes_of_the_largest_moments_within_atomic_spheres_μB": {"Te": 0.15}}, "ground_state": {"method": "r²SCAN", "program": "dft", "energy_above_hull_meV_per_atom": 57, "band_gap_eV": 0.61, "band_gap_with_spin_orbit_eV": 0.61, "magnetic_order": "antiferromagnetic"}, "notes_on_the_results": {"notes": ["Spin–orbit coupling doesn't change the gap in r²SCAN on this structure, and so is taken not to change HSE06's.", "The remaining notes are on the crystal's structure and ground state.", "The crystal's relaxation moved far from the starting structure.", "Each spin is spread over several atoms or lies between them. The spin density's absolute value adds up to 1.11 μB per formula unit, and the moments within atomic spheres, without their signs, to 0.75. The state that counts as parallel spins has a net moment of 1.00 μB per formula unit.", "By the formula's charges, its Te has a partly filled s shell, so in the real crystal those ions may split into two valences, and have no moments. In our tests the lowest forms of BaBiO₃, SrBiO₃ and BiO₂ had two Bi sites and no moments."]}, "run_times": {"this_property": ["HSE06 single point with band energies (68 atoms, 4 k-points, bands at 2 k-points, spin-polarised): 32 s on 32 vCPUs (Intel Xeon)."]}}